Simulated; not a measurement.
{"formula": "Y2AuSn2", "space_group": "C2/m", "property": "electric field gradients and quadrupole couplings", "method": {"name": "r²SCAN", "program": "dft", "known_error": "These runs use the DFT code's usual PAW data, as the ground state did."}, "notes": ["The gradients are for atoms at rest. Vzz is the tensor's principal value of largest size. A coupling is the size of eQVzz/h, for the isotope's tabulated quadrupole moment Q (Stone, IAEA, INDC(NDS)-0833, 2021). A site's number counts its element's sites in the structure's order.", "Spin–orbit coupling is left out, which can move the gradients at and beside Au and Sn. In our tests it moved some heavy elements' by next to nothing, and Bi's in Bi₂Se₃ by over half.", "The gradients are those of the magnetic state, whose order, uneven filling of the orbitals or slight distortion can give a site a gradient or an asymmetry that the structure's symmetry forbids. Where it makes a site's atoms differ, the largest is given. An NQR line leaves out the hyperfine field of that order, which would split it."], "caution": "Some of these results are doubtful; see the notes after them.", "structure": {"cell": {"a": 11.235, "b": 4.498, "c": 10.992, "beta": 115.98}, "sites": [["Y", "4i", -0.0025, 0, 0.3234], ["Y", "4i", 0.1812, 0, 0.1116], ["Au", "4i", 0.294, 0, 0.6721], ["Sn", "4i", 0.352, 0, 0.4393], ["Sn", "4i", 0.4556, 0, 0.1092]], "relaxed_in": "r²SCAN", "starting_structure": "a guess, made by putting other elements into a known structure and scaling its cell"}, "values": {"sites": {"Y1": {"Vzz_1e21_V_per_m2": 2.9, "asymmetry": 0.08}, "Y2": {"Vzz_1e21_V_per_m2": -1.46, "asymmetry": 0.7}, "Au": {"Vzz_1e21_V_per_m2": 7.21, "asymmetry": 0.31, "Vzz_axis": "at 73° to its shortest bond (to Sn)", "isotope": "197Au", "quadrupole_coupling_size_MHz": 95.4, "highest_NQR_line_MHz": 48.5}, "Sn1": {"Vzz_1e21_V_per_m2": 14.6, "asymmetry": 0.22}, "Sn2": {"Vzz_1e21_V_per_m2": -13.7, "asymmetry": 0.54}}}, "ground_state": {"method": "r²SCAN", "program": "dft", "energy_above_hull_meV_per_atom": 98, "magnetic_order": "ferromagnetic", "kind_of_order_is_decided_in_this_method": false}, "notes_on_the_results": {"notes": ["By Löwdin's projections in the DFT code, Au's d orbitals hold 9.59 electrons, and dxy + dx²−y² − (dxz + dyz)/2 − dz² is −0.02, with z along the axis of Vzz. These counts move charge from anions to cations, so they compare only between sites with like neighbours, and to about 0.03 electron. A positive imbalance makes Vzz more positive, but uneven p orbitals, which aren't counted, often outweigh it.", "The gradient at Au is less sure than the known error says. Those of linear gold(I) were 11 to 38% too small, and those of square-planar gold(III) up to 1.9 mm/s off, most of all where the measured one is near zero.", "At Y1, Y2, Sn1 and Sn2, a coarser mesh of k-points may change the gradient by up to a quarter, or by 0.04 × 10²¹ V/m² where it is small.", "The remaining notes are on the crystal's structure and ground state.", "The magnetic order is undecided, since the lowest states are too close to rank with confidence. DFT often gives a metal weak moments that the real one lacks, so this one's may not be real."]}, "run_times": {"this_property": ["r²SCAN single point with electric field gradients (10 atoms, 1,620 k-points, spin-polarised): 5.3 min on 16 vCPUs (Intel Xeon).", "r²SCAN single point with electric field gradients on a coarser k-mesh as a check (10 atoms, 864 k-points, spin-polarised): 3.8 min on 16 vCPUs (Intel Xeon).", "r²SCAN single point (10 atoms, 450 k-points, spin-polarised): 74 s on 16 vCPUs (AMD EPYC).", "Together these used 2.7 vCPU-hours."]}}